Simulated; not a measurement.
{"formula": "Nb15MoO40F", "space_group": "C2", "property": "surface energy and band edges", "of": {"face": "(2 0 -1)", "terminations": ["O (out of 4 O), with Nb at 0.54 Å, half a plane of O at 0.83 Å, Nb at 1.39 Å, 2 O at 1.71 Å and NbO at 2.25 Å beneath it as cut", "O, with half a plane of O at 0.98 Å, Mo at 1.42 Å, Nb at 1.52 Å, 3 O (out of 4 O) at 1.83 Å, Nb at 2.37 Å, 2 O at 2.70 Å, O at 2.84 Å, NbO at 3.24 Å, 2 O at 3.55 Å and NbO at 4.09 Å beneath it as cut"]}, "method": {"name": "r²SCAN on a slab", "program": "dft"}, "notes": ["The cut isn't flat, but goes round some atoms.", "The cut breaks 13.9 Nb–O (2.14 to 2.28 Å) bonds per nm², for the two new faces together.", "The slab's two sides differ, so its energy and stress are their means, and any pair of numbers is in the order of the terminations.", "The slab is bare and stoichiometric. A learned potential (PET-OMat) chose its cut.", "The remaining notes are on the crystal's structure and ground state.", "The gap in r²SCAN is typically 20 to 30% too narrow, by our tests."], "caution": "Some of these results are doubtful; see the notes after them.", "values": {"mean_surface_energy_J_per_m2": null, "ionisation_energy_eV": null, "electron_affinity_eV": null}, "structure": {"cell": {"a": 22.294, "b": 3.861, "c": 20.269, "beta": 114.35}, "sites": [["Nb", "2a", 0, 0, 0], ["Nb", "4c", 0.0051, 0.004, 0.2713], ["Nb", "4c", 0.0984, 0.5077, 0.6873], ["Nb", "4c", 0.13, 1.0041, 0.9217], ["Nb", "4c", 0.1355, 0.9523, 0.1935], ["Nb", "4c", 0.1403, 0.9916, 0.4652], ["Nb", "4c", 0.2288, 0.4969, 0.6109], ["Nb", "4c", 0.2349, 0.5021, 0.8834], ["Mo", "2b", 0, 0.2497, 0.5], ["O", "4c", 0.0117, 0.5027, 0.7174], ["O", "4c", 0.0187, 0.501, 0.5783], ["O", "4c", 0.0663, 1.0018, 0.8246], ["O", "4c", 0.0661, 0.9899, 0.0968], ["O", "4c", 0.0697, -0.0025, 0.2388], ["O", "4c", 0.0683, 1.005, 0.9628], ["O", "4c", 0.0708, 1.0021, 0.5128], ["O", "4c", 0.0711, 0.9989, 0.3762], ["O", "4c", 0.0733, 1.0035, 0.6859], ["O", "4c", 0.1376, 0.4866, 0.199], ["O", "4c", 0.1492, 0.5025, 0.9173], ["O", "4c", 0.1513, 0.4982, 0.4935], ["O", "4c", 0.1549, 0.502, 0.6414], ["O", "4c", 0.1578, 0.5026, 0.7801], ["O", "4c", 0.2043, 1.0021, 0.0218], ["O", "4c", 0.2063, -0.0043, 0.1589], ["O", "4c", 0.2079, 0.993, 0.2985], ["O", "4c", 0.2083, 1.001, 0.4354], ["O", "4c", 0.2112, 0.9984, 0.584], ["O", "4c", 0.2108, 1.0022, 0.8857], ["F", "2a", 0, 0.4992, 0]], "relaxed_in": "r²SCAN", "starting_structure": "a calculated one from the Materials Project", "slab": {"atoms": 114, "thickness_A": 22.0, "surface_cell": {"a": 3.86, "b": 18.78, "gamma": 84.1}}}, "ground_state": {"method": "r²SCAN", "program": "dft", "energy_above_hull_meV_per_atom": 16, "magnetic_order": "none"}, "notes_on_the_results": {"notes": ["As cut, the slab has an electric field inside, from a polar cut or from charge that passes between its sides, and it wasn't relaxed. Another termination of this face needn't have one. Such a field tilts a slab's levels, and makes its energy depend on its thickness. So its figures are unreliable, and none is given as a value."], "on_the_method": {"known_error": "None applies, since it gives no value."}}, "run_times": {"this_property": ["The learned potential PET-OMat, first guess at the structure, which DFT may not use (57 atoms): 21 s on 4 vCPUs (AMD EPYC).", "The learned potential PET-OMat, screening and relaxations of candidate slabs, 7 runs: from 8 s (at most 128 atoms) to 13 min (at most 200 atoms, 6 faces) on 16 vCPUs, summing to 47 min.", "r²SCAN single point, 21 runs: from 33 s (57 atoms, 30 k-points) to 18 min (171 atoms, 28 k-points, cell with vacuum) on 16 vCPUs, summing to 2.2 h.", "r²SCAN single point, 3 runs (228 atoms, 28 k-points, cell with vacuum): 15 to 23 min each on 32 vCPUs (Intel Xeon), summing to 59 min.", "r²SCAN relaxation in a fixed cell, 7 runs (cell with vacuum): from 2.1 min (114 atoms, 5 k-points, 9 steps) to 32 min (228 atoms, 10 k-points, 12 steps) on 16 vCPUs (Intel Xeon), summing to 93 min.", "r²SCAN single point with band energies, 2 runs: 16 s (57 atoms, 12 k-points, bands at 1 k-point) and 8.5 min (171 atoms, 6 k-points, bands at 15 k-points, cell with vacuum) on 16 vCPUs (Intel Xeon).", "HSE06 single point with band energies (57 atoms, 12 k-points, bands at 3 k-points): 2.1 min on 32 vCPUs (Intel Xeon).", "HSE06 single point (114 atoms, 4 k-points, cell with vacuum): 12 min on 16 vCPUs (Intel Xeon).", "Together these used 111 vCPU-hours.", "These runs were for 7 cuts of its faces together."]}}